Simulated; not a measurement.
{"formula": "Rb2Sr(SeO4)2", "space_group": "R-3m", "property": "large polarons", "method": {"name": "r²SCAN, by Fröhlich's model and Feynman's solution of it, from the band masses, the Born charges and the vibrations at Γ", "program": "dft", "known_error": "In our tests on six simple semiconductors and halides, the electrons' coupling lay within 20% of the value that follows from measurements in five (listed by Devreese, arXiv:cond-mat/0004497) and was half of it in CuCl (whose measured phonon we took from memory), and holes, edges of d or f bands and compounds of Pb, Bi or Po weren't tested."}, "notes": ["The remaining notes are on the crystal's structure and ground state.", "The gap in r²SCAN is typically 20 to 30% too narrow, by our tests."], "caution": "Some of these results are doubtful; see the notes after them.", "values": {"electron_frohlich_coupling": null, "electron_polaron_binding_meV": null, "electron_polaron_mass_m_e": null, "hole_frohlich_coupling": null, "hole_polaron_binding_meV": null, "hole_polaron_mass_m_e": null, "mean_longitudinal_polar_phonon_meV": null}, "structure": {"cell": {"a": 5.756, "c": 22.013}, "sites": [["Rb", "6c", 0, 0, 0.1985], ["Sr", "3a", 0, 0, 0], ["Se", "6c", 0, 0, 0.3974], ["O", "6c", 0, 0, 0.323], ["O", "18h", 0.1564, 0.8436, 0.5778]], "relaxed_in": "r²SCAN", "starting_structure": "a calculated one from the Materials Cloud three-dimensional crystals database, as copied in the data set Massive Atomic Diversity"}, "ground_state": {"method": "r²SCAN", "program": "dft", "energy_above_hull_meV_per_atom": 0, "magnetic_order": "none"}, "notes_on_the_results": {"notes": ["A vibration at Γ is imaginary, at 52i cm⁻¹, so the crystal would distort. That vibration's kinetic energy is 55% O and 41% Sr. The model can't be solved with that vibration. ε∞, which doesn't depend on the vibrations, is 2.67."]}, "run_times": {"this_property": ["r²SCAN DFPT Γ-point phonons, permittivity and Born charges with their ground state (13 atoms, 49 k-points, further k-points of its own for the field's response): 14 s on 16 vCPUs (AMD EPYC).", "r²SCAN single point with band energies (13 atoms, 49 k-points, bands at 56 k-points): 8 s on 4 vCPUs (AMD EPYC).", "Together these used 4.3 vCPU-minutes."]}}